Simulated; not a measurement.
{"formula": "V12WAl3", "space_group": "Pmmm", "property": "relaxed structure and formation energy", "method": {"name": "r²SCAN", "program": "dft", "known_error": "On magnetic metals in our tests, it missed measured formation enthalpies by 0.08 eV per atom and volumes by 2% on average. Its competing phases and elements may have used any of our builds. Put on one zero, their energies agreed within 0.13 meV per atom in nine of ten, but about one magnetic run in fifty ended in another state."}, "notes": ["A learned potential took the relaxation's first steps, and DFT finished it. No distortion of lower symmetry was looked for, except any that an order of spins or orbitals brings, so the crystal may be unstable against one.", "The values with spin–orbit coupling rest on a further run, with no atom moved and the spins started along c. All the others leave it out.", "The hull is built from a list of measured and predicted phases of these elements, in the same method. Most of those were relaxed by a learned potential and then loosely by DFT, which in a few left the potential's cell as it was.", "In our tests the cohesive energies of 22 transition metals missed by 0.4 eV per atom on average, and a compound carries its elements' errors in proportion.", "The states at the Fermi level are averaged over about 0.1 eV.", "A label such as V1 counts that element's sites, in the structure's order.", "The formation energy is relative to bcc V, bcc W and fcc Al.", "Our list of phases has no other structure of this formula, so none was compared."], "caution": "Some of these results are doubtful; see the notes after them.", "structure": {"cell": {"a": 4.777, "b": 4.844, "c": 9.524}, "sites": [["V", "2i", 0.253, 0, 0], ["V", "2j", 0.2634, 0, 0.5], ["V", "2r", 0, 0.5, 0.1269], ["V", "2r", 0, 0.5, 0.3761], ["V", "4v", 0.5, 0.2524, 0.2501], ["W", "1f", 0.5, 0.5, 0], ["Al", "1h", 0.5, 0.5, 0.5], ["Al", "2q", 0, 0, 0.251]], "relaxed_in": "r²SCAN", "before_relaxation": {"source": "a calculated one from the Alexandria database", "space_group": "Pmmm", "cell": {"a": 4.805, "b": 4.869, "c": 9.569}, "sites": [["V", "2i", 0.2523, 0, 0], ["V", "2j", 0.2614, 0, 0.5], ["V", "2r", 0, 0.5, 0.1272], ["V", "2r", 0, 0.5, 0.3762], ["V", "4v", 0.5, 0.2518, 0.2502], ["W", "1f", 0.5, 0.5, 0], ["Al", "1h", 0.5, 0.5, 0.5], ["Al", "2q", 0, 0, 0.2514]]}}, "values": {"formation_energy_eV_per_atom": -0.137, "energy_above_hull_meV_per_atom": 84, "cohesive_energy_eV_per_atom": 4.81, "band_gap_eV": 0.0, "states_at_fermi_level_per_eV_per_atom": 1.19, "unenhanced_sommerfeld_coefficient_mJ_per_K2_per_mol_of_atoms": 2.82, "density_g_per_cm3": 6.6, "volume_Å3_per_atom": 13.77, "magnetic_order": "antiferromagnetic", "kind_of_order_is_decided_in_this_method": false, "net_moment_μB_per_formula_unit": 0.0, "formation_energy_with_spin_orbit_eV_per_atom": -0.136, "band_gap_with_spin_orbit_eV": 0.0, "states_at_fermi_level_with_spin_orbit_per_eV_per_atom": 1.2, "dimensions_of_bonding": 3, "is_polar": false, "nearest_neighbours_Å": {"V–V": 2.26, "V–Al": 2.66, "V–W": 2.67}, "neighbours": {"V1 and V3": "10 V (2 at 2.36 to 2.42 and 8 at 2.92 to 2.96 Å), 2 Al at 2.68 to 2.69 Å and 2 W at 2.68 to 2.69 Å", "V2 and V4": "10 V (2 at 2.26 to 2.52 and 8 at 2.90 to 2.97 Å) and 4 Al at 2.66 to 2.70 Å", "V5": "10 V (2 at 2.40 to 2.45 and 8 at 2.90 to 2.93 Å), 3 Al (1 at 2.66 and 2 at 2.68 Å) and 1 W at 2.67 Å", "W": "12 V (4 at 2.67, 4 at 2.68 and 4 at 2.69 Å) [icosahedron]", "Al1 and Al2": "12 V at 2.66 to 2.70 Å [distorted icosahedron]"}, "lowest_mixture_of_other_formulas": [{"formula": "V3Al", "space_group": "Fm-3m", "share_of_atoms": 0.75, "formation_energy_eV_per_atom": -0.278, "structure_is_from": "our own calculations"}, {"formula": "V2W", "space_group": "P-3m1", "share_of_atoms": 0.161, "formation_energy_eV_per_atom": -0.06, "structure_is_from": "Alexandria"}, {"formula": "V9W", "space_group": "P2_1/m", "share_of_atoms": 0.089, "formation_energy_eV_per_atom": -0.027, "structure_is_by_analogy": true}], "energy_above_that_mixture_meV_per_atom": 84}, "notes_on_the_results": {"notes": ["The relaxed crystal is itself among the listed phases, one from Alexandria.", "The magnetic order is undecided, since the lowest states are too close to rank with confidence. Only some starts reach its moments, and DFT often gives such a metal moments that the real one lacks, so this one's may not be real."]}, "run_times": {"relaxation_and_ground_state": ["The learned potential PET-OMat, first guess at the structure, which DFT may not use (16 atoms): 15 s on 4 vCPUs (Intel Xeon).", "r²SCAN single point, 7 runs (16 atoms): from 16 s (216 k-points, light settings) to 27 s (48 k-points, spin-polarised) on 4 vCPUs (AMD EPYC), summing to 2.3 min.", "r²SCAN single point, 22 runs: from 8 s (16 atoms, 192 k-points, spin-polarised, light settings) to 75 s (32 atoms, 243 k-points, spin-polarised) on 16 vCPUs, summing to 11 min.", "r²SCAN relaxation, 4 runs: from 18 s (16 atoms, 180 k-points, 6 steps) to 2.8 min (32 atoms, 243 k-points, spin-polarised, 5 steps) on 16 vCPUs (AMD EPYC), summing to 5.8 min.", "r²SCAN single point with band energies (32 atoms, 243 k-points, bands at 102 k-points, spin-polarised): 2.5 min on 16 vCPUs (AMD EPYC).", "r²SCAN single point with density of states (32 atoms, 45 k-points, 360-point k-mesh for the density of states, spin-polarised): 55 s on 16 vCPUs (AMD EPYC).", "r²SCAN+SOC single point with density of states (32 atoms, 45 k-points, 360-point k-mesh for the density of states): 3.5 min on 16 vCPUs (AMD EPYC).", "Together these used 6.5 vCPU-hours."]}}